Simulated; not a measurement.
{"formula": "BaRh2In9", "space_group": "P6/mmm", "property": "orbital make-up of the electronic states", "method": {"name": "r²SCAN, with Löwdin's projections of the states", "program": "our DFT code", "known_error": "In our tests on 61 crystals, our DFT code and VASP agreed within 0.05 eV on a centre and 1 point on a share nine times in ten, but another choice of orbitals often changes a share by 10 to 60% of itself, and typically moves a centre by 0.1 eV, or by 0.3 for an early metal's d and 0.7 for a metal's p."}, "notes": ["Our DFT code projects the states on free atoms' orbitals, made orthogonal by Löwdin's method, and our own script averages over energy, so counts and shares are approximate.", "A shell's centre is the mean energy of the middle 80% of its filled states, over all its element's atoms, and its marks are the means around their 10% and 90% points. Its count includes its share of the bonds, so a formally empty shell has one too.", "Energies are from the Fermi level, and states are counted down to −12 eV, or −17 for Ba 5p, In 5s and In 5p. A shell may have gaps between its marks, so its centre is a mean and needn't be a level. Weight in a distant band can pull a mark far out, and the centre too.", "Densities of states are of both spins, and are converged to about 5%, except beside narrow peaks and in dips. Those at the Fermi level are averaged over about 0.1 eV, so beside a steep edge they take in its tail.", "The rest of the states lies in shells that aren't named, such as most elements' outer s, or in no orbital, as between the atoms. Most metals' empty p shells aren't projected on, so their neighbours' counts and shares take in part of that weight.", "The empty d shell of Ba is projected on for the shares, and not for the counts.", "The d shell of Ba is wide enough to take in part of the neighbours' states, so its weight at the Fermi level can be too high.", "These states are calculated without spin–orbit coupling, which would split Ba 5p and In 5p."], "structure": {"cell": {"a": 8.893, "c": 4.319}, "sites": [["Ba", "1a", 0, 0, 0], ["Rh", "2c", "1/3", "2/3", 0], ["In", "3f", 0.5, 0, 0], ["In", "6m", 0.2078, 0.4156, 0.5]], "relaxed_in": "r²SCAN", "starting_structure": "a calculated one from the Alexandria database"}, "values": {"filled_shells": {"Ba 5p": {"electrons_per_atom": 6.0, "centre_eV": -14.8, "lower_mark_eV": -15.1, "upper_mark_eV": -14.7}, "Rh 4d": {"electrons_per_atom": 8.4, "centre_eV": -2.91, "lower_mark_eV": -4.5, "upper_mark_eV": -1.5}, "In 5s": {"electrons_per_atom": 1.1, "centre_eV": -5.81, "lower_mark_eV": -8.9, "upper_mark_eV": -2.4}, "In 5p": {"electrons_per_atom": 2.1, "centre_eV": -3.43, "lower_mark_eV": -7.8, "upper_mark_eV": -0.9}}, "states_at_the_fermi_level_per_eV_per_atom": 0.17, "mean_states_per_eV_per_atom_in_ranges_from_the_fermi_level": {"−1.5 to 0 eV": 0.39, "−0.3 to 0 eV": 0.18, "0 to 0.3 eV": 0.28, "0 to 1.5 eV": 0.43}, "shares_at_the_fermi_level_percent": {"In 5p": 56, "Rh 4d": 16, "Ba 5d": 13, "In 5s": 12, "the rest": 4}, "states_at_the_fermi_level_per_eV_per_atom_of_its_element": {"Ba 5d": 0.26, "Rh 4d": 0.16, "In 5s": 0.028, "In 5p": 0.13}}, "ground_state": {"method": "r²SCAN", "program": "our DFT code", "energy_above_hull_meV_per_atom": 1, "magnetic_order": "none"}, "notes_on_the_results": {"notes": ["Within 1.5 eV of the Fermi level the density of states, per eV and atom and averaged over about 0.1 eV, is highest (0.64) at the lower end of that range. Within 1.5 eV of the Fermi level it is lowest (0.17) at the Fermi level."]}, "run_times": {"this_property": ["Our DFT code, r²SCAN single point with density of states, 2 runs (12 atoms, 200 k-points, 1,215-point k-mesh for the density of states): 20 to 30 s each on 16 vCPUs (AMD EPYC).", "Of these, the runs added for the analysis of the shells (methods run: r²SCAN) used 8.0 vCPU-minutes.", "Of these, the runs added for the analysis of the Fermi level (methods run: r²SCAN) used 5.3 vCPU-minutes.", "A calculation may also rest on runs that weren't added for it."]}}